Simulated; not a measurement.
{"what": "The passage of one Pd atom through monolayer 1T-PtSe₂ with one Se vacancy in the upper face.", "series": ["Metals through monolayer 1T-PtSe₂ with one Se vacancy in the upper face (the metal changes)", "Pd through openings in monolayer 1T-PtSe₂ (the opening changes)", "Pd through sheets with one chalcogen vacancy in the upper face (the sheet changes)"], "method": "Plane-wave PAW DFT in our DFT code, with a smooth cutoff about 570 eV, Gaussian smearing of 0.01 eV, a dipole correction and a search for lower electronic states at each minimum and top. Structures, and every value that names no other method, are from r²SCAN+rVV10 on Γ alone, at its own lattice constant. The values of HSE06+rVV10, rev-vdW-DF2, RPBE are single points at those structures, and not their own minima or saddles. HSE06's rVV10 has our DFT code's own fitted damping. RPBE has no dispersion. Each value under energies includes the change that r²SCAN+rVV10 gave on a Γ-centred 3×3 k-mesh. The periodic cell is neutral, with one guest, and the sheet free-standing, with no substrate, metal film or field. Energies are static, with no zero-point or thermal terms, and with collinear spin and no spin–orbit coupling.", "search": "The learned potential PET-MAD-S 1.6 proposed the structures: it dropped the atom on up to ten spots of each face (or of one, where they're alike) and put it at 16 random places in the sheet, all within 2.7 Å of the defect's middle, and relaxed 14 ways through, of which 3 had their minima relaxed in DFT. The minima and tops given here were then relaxed in r²SCAN+rVV10, with every atom free and the cell fixed, the tops by a climbing elastic band. The atom was also dropped into the widest channel in r²SCAN+rVV10 itself. The path is the lowest over all those hops, which may be joined through copies by symmetry. Hops that looked far lower than the highest weren't climbed. No path was tried on which the atom stays behind in place of one of the sheet's, so a lower route may exist.", "lab_check": "The barriers are unchecked, as we found no measured one for a metal's passage through a known opening. Against related measurements, mostly on supported sheets or bulk crystals, r²SCAN+rVV10 missed two of our marks. Taking a top under the free atom's energy plus 0.3 eV as passable, it gave 4 of 5 reported outcomes (3 of them inferred with DFT's help), but not the only one that was blocked, Au at bilayer silica. For K on graphene it gave a binding 46% (0.46 eV) stronger, and a height just over 7% lower, than those on graphite, against marks of 25% and 7%. It met our marks on 6 bond lengths in graphene's holes (1.2% off on average; 4 are EXAFS fits of N-doped carbon powders) and on adatoms' sites and magnetism (5 of 6 right, but not Co's site).", "known_errors": "The search can miss a lower path or minimum. A second one, with other random starts and twice the effort, moved 5 of 58 random cases' barriers by over 0.1 eV: one down by 0.4 eV (53%), and four up by 8 to 14%. Another learned potential led DFT to a barrier over 0.1 eV lower in 2 of 27 (by 4 to 5%), and to such a deeper minimum in 1 of 28 (by 7% of its binding). Cells about twice as large moved 10 barriers by 0.05 eV on average (1.5% of their mean, but 45% of the smallest), and their binding energies by up to 7%, though the cases that depend most on the k-mesh weren't among them. In 4 cases VASP, on the same structures, differed by up to 0.02 eV in the barrier (at most 8%) and up to 0.13 eV in the binding energy (29% of that one).", "definitions": "A minimum counts if the guest has pulled none of the sheet's atoms from its place and lies within 3.5 Å of the defect's axis, or else only where no other was found. A landing is the lowest such one that an atom dropped from that side relaxed into, which can lie within the sheet, or at which the proposed paths stopped at over 1.8 Å from the middle on that side, if the way from there has the same top. A barrier is the path's top over that landing, so it leaves out the energy to get away again afterwards. The binding energy is the free atom's and the empty sheet's, less that of the deepest minimum that counts, which needn't lie on the path. A height is over the sheet's middle plane, as that lies about the atom. The solid metal is fcc Pd.", "empty_sheet": {"cell": "Pt16Se31", "unstrained_lattice_constant_A": 3.684, "faces_are_alike": false, "widest_straight_channel_radius_to_the_nuclei_A": 2.09, "cell_moment_muB": {"r²SCAN+rVV10": 0.0, "HSE06+rVV10": 0.0, "rev-vdW-DF2": 0.0, "RPBE": 0.0}, "highest_filled_and_lowest_empty_level_from_the_upper_vacuum_eV": {"r²SCAN+rVV10": [-5.75, -4.65], "HSE06+rVV10": [-5.93, -4.52]}, "about": "This is the lowest form that was found from starts near the plain cut. One whose atoms have hopped to other sites could be lower.", "largest_move_as_the_opening_relaxed_A": 0.09}, "free_atom_moment_muB": {"r²SCAN+rVV10": 0.0, "HSE06+rVV10": 0.0, "rev-vdW-DF2": 0.0, "RPBE": 0.0}, "energies": {"barrier_from_above_eV": {"r²SCAN+rVV10": 3.09, "HSE06+rVV10": 3.2, "rev-vdW-DF2": 3.0, "RPBE": 3.14}, "barrier_from_below_eV": {"r²SCAN+rVV10": 1.27, "HSE06+rVV10": 1.41, "rev-vdW-DF2": 1.37, "RPBE": 1.73}, "binding_energy_eV": {"r²SCAN+rVV10": 4.86, "HSE06+rVV10": 4.32, "rev-vdW-DF2": 4.32, "RPBE": 3.34}, "top_over_the_free_atom_eV": {"r²SCAN+rVV10": -1.77, "HSE06+rVV10": -1.12, "rev-vdW-DF2": -1.33, "RPBE": -0.2}, "deepest_minimum_over_the_solid_metal_eV": {"r²SCAN+rVV10": -0.42}, "top_over_the_solid_metal_eV": {"r²SCAN+rVV10": 2.67}, "deepest_minimum_over_an_adatom_on_the_perfect_sheet_eV": {"r²SCAN+rVV10": -2.15, "HSE06+rVV10": -2.12, "rev-vdW-DF2": -1.89, "RPBE": -1.62}, "top_over_an_adatom_on_the_perfect_sheet_eV": {"r²SCAN+rVV10": 0.94, "HSE06+rVV10": 1.09, "rev-vdW-DF2": 1.11, "RPBE": 1.52}}, "agreement": {"barrier_from_above": "The 4 functionals span 0.20 eV (6% of r²SCAN+rVV10's value), and agree on the sign.", "binding_energy": "The 4 functionals span 1.52 eV (31% of r²SCAN+rVV10's value), and agree on the sign.", "top_over_the_free_atom": "The 4 functionals span 1.57 eV (89% of r²SCAN+rVV10's value), and agree on the sign."}, "rates": {"about": "log₁₀ of the passages a second of an atom at the upper landing, by Arrhenius's law with an assumed, and not calculated, attempt frequency of 10¹³ per second. It leaves out getting away on the far side, and the atom's leaving by easier ways.", "at_100_C": {"r²SCAN+rVV10": -28.7, "HSE06+rVV10": -30.2, "rev-vdW-DF2": -27.5, "RPBE": -29.4, "spread_in_decades": 2.7}, "at_400_C": {"r²SCAN+rVV10": -10.1, "HSE06+rVV10": -11.0, "rev-vdW-DF2": -9.5, "RPBE": -10.5, "spread_in_decades": 1.5}}, "landing_from_above": {"height_A": 1.4, "nearest_neighbours_A": {"Pt": [2.56, 2.56, 2.56]}, "guest_hirshfeld_moment_muB": 0.0, "guest_bader_charge_e": 0.11, "largest_move_of_a_sheet_atom_A": 0.05, "cell_moment_muB": {"r²SCAN+rVV10": 0.0, "HSE06+rVV10": 0.0, "rev-vdW-DF2": 0.0, "RPBE": 0.0}, "highest_filled_and_lowest_empty_level_from_the_upper_vacuum_eV": {"r²SCAN+rVV10": [-5.87, -4.26], "HSE06+rVV10": [-6.09, -4.11]}}, "landing_from_below": {"height_A": -2.47, "nearest_neighbours_A": {"Se": [2.33, 2.65, 2.65], "Pt": [2.66]}, "guest_hirshfeld_moment_muB": 0.0, "guest_bader_charge_e": 0.16, "sheet_bonds_opened": ["Pt–Se from 2.52 to 3.28 Å"], "largest_move_of_a_sheet_atom_A": 0.57, "cell_moment_muB": {"r²SCAN+rVV10": 0.0, "HSE06+rVV10": 0.0, "rev-vdW-DF2": 0.0, "RPBE": 0.0}, "highest_filled_and_lowest_empty_level_from_the_upper_vacuum_eV": {"r²SCAN+rVV10": [-5.68, -4.93], "HSE06+rVV10": [-5.86, -4.83]}}, "top_of_the_path": {"height_A": -0.36, "nearest_neighbours_A": {"Pt": [2.4, 2.47, 2.52], "Se": [2.45, 2.55, 2.61]}, "guest_hirshfeld_moment_muB": 0.0, "guest_bader_charge_e": 0.09, "sheet_bonds_opened": ["Pt–Se from 2.47 to 3.36 Å"], "largest_move_of_a_sheet_atom_A": 0.52, "cell_moment_muB": {"r²SCAN+rVV10": 0.0, "HSE06+rVV10": 0.0, "rev-vdW-DF2": 0.0, "RPBE": 0.0}, "highest_filled_and_lowest_empty_level_from_the_upper_vacuum_eV": {"r²SCAN+rVV10": [-5.37, -4.87], "HSE06+rVV10": [-5.71, -4.77]}, "energy_of_bending_the_sheet_alone_eV": 2.35}, "path": {"about": "From above to below, in r²SCAN+rVV10, without the finer mesh. Energies count from the landing from above, and the images' include the smearing's entropy.", "steps": [{"minimum_eV": 0.0, "height_A": 1.4, "nearest_neighbours_A": {"Pt": [2.56, 2.56, 2.56]}}, {"hop": "climbed", "top_eV": 2.97, "images_height_A": [1.4, 1.07, 0.15, -0.36, -0.98, -1.83, -2.33, -2.61, -2.47], "images_eV": [0.0, 0.45, 2.59, 2.97, 2.71, 2.61, 2.47, 2.24, 1.85], "images_cell_moment_muB": [0, 0, 0, 0, 0, 0, 0, 0, 0]}, {"minimum_eV": 1.85, "height_A": -2.47, "nearest_neighbours_A": {"Se": [2.33, 2.65, 2.65], "Pt": [2.66]}}], "crosses_this_far_from_the_axis_A": 0.0, "higher_paths_tops_eV": [3.03, 3.04]}, "structures": {"about": "Cartesian positions in Å, from r²SCAN+rVV10, of the guest and of 24 of the sheet's atoms about its way.", "cell": [[14.737, 0.0, 0.0], [-7.368, 12.763, 0.0], [0.0, 0.0, 17.0]], "empty": ["Pt -1.81 1.04 -0.08", "Se -1.84 -1.06 -1.37", "Pt -3.67 4.24 0.03", "Se -1.80 3.12 1.31", "Se -3.71 2.14 -1.32", "Pt 0.00 -2.09 -0.08", "Se 1.81 -3.12 1.31", "Se 0.00 -4.29 -1.31", "Pt 1.81 1.04 -0.08", "Se 3.61 0.00 1.31", "Se 1.84 -1.06 -1.37", "Pt 0.00 4.24 -0.02", "Se 1.80 3.13 1.31", "Se 0.00 2.12 -1.37", "Se -1.85 5.31 -1.32", "Pt 3.67 -2.12 -0.02", "Pt 5.50 1.06 0.03", "Pt 3.67 4.24 0.03", "Se 3.71 2.14 -1.32", "Se 1.85 5.31 -1.32", "Pt -5.50 1.06 0.03", "Se -3.61 0.00 1.31", "Pt -3.67 -2.12 -0.02", "Se -1.81 -3.12 1.31"], "landing_from_above": ["Pd 0.00 0.00 1.34", "Pt -1.84 1.06 -0.10", "Se -1.84 -1.07 -1.39", "Pt -3.68 4.24 0.03", "Se -1.81 3.13 1.30", "Se -3.74 2.16 -1.34", "Pt 0.00 -2.12 -0.10", "Se 1.81 -3.13 1.31", "Se 0.00 -4.32 -1.34", "Pt 1.84 1.06 -0.10", "Se 3.61 0.00 1.31", "Se 1.85 -1.07 -1.39", "Pt 0.00 4.24 -0.02", "Se 1.81 3.13 1.31", "Se 0.00 2.13 -1.39", "Se -1.85 5.32 -1.31", "Pt 3.67 -2.12 -0.02", "Pt 5.51 1.06 0.03", "Pt 3.68 4.24 0.03", "Se 3.74 2.16 -1.34", "Se 1.85 5.32 -1.31", "Pt -5.51 1.06 0.03", "Se -3.61 0.00 1.30", "Pt -3.67 -2.12 -0.01", "Se -1.81 -3.13 1.30"], "landing_from_below": ["Pd 2.23 1.29 -2.49", "Pt -1.86 1.03 -0.04", "Se -1.87 -1.08 -1.32", "Pt -3.67 4.23 0.03", "Se -1.81 3.13 1.32", "Se -3.72 2.13 -1.29", "Pt -0.04 -2.13 -0.04", "Se 1.80 -3.13 1.32", "Se -0.01 -4.29 -1.29", "Pt 1.71 0.99 0.10", "Se 3.65 0.03 1.28", "Se 1.79 -1.04 -1.31", "Pt 0.00 4.23 -0.02", "Se 1.85 3.14 1.28", "Se -0.01 2.07 -1.31", "Se -1.85 5.31 -1.32", "Pt 3.67 -2.11 -0.02", "Pt 5.52 1.08 -0.05", "Pt 3.69 4.25 -0.05", "Se 4.11 2.37 -1.65", "Se 1.84 5.30 -1.35", "Pt -5.51 1.05 0.05", "Se -3.64 -0.03 1.36", "Pt -3.70 -2.14 0.02", "Se -1.84 -3.14 1.36"], "top_of_the_path": ["Pd 0.06 0.22 -0.51", "Pt -2.20 1.21 -0.36", "Se -1.93 -1.13 -1.52", "Pt -3.75 4.32 0.00", "Se -1.91 3.12 1.18", "Se -4.06 2.34 -1.48", "Pt 0.01 -2.28 -0.20", "Se 1.77 -3.13 1.32", "Se 0.00 -4.48 -1.40", "Pt 2.27 1.04 -0.05", "Se 3.84 0.00 1.45", "Se 1.99 -1.16 -1.43", "Pt -0.03 4.21 -0.06", "Se 1.83 3.07 1.23", "Se -0.37 2.33 -1.68", "Se -1.88 5.38 -1.30", "Pt 3.74 -2.11 0.13", "Pt 5.64 1.06 0.12", "Pt 3.70 4.24 0.04", "Se 3.99 2.20 -1.35", "Se 1.86 5.29 -1.30", "Pt -5.57 1.08 0.03", "Se -3.65 0.03 1.23", "Pt -3.68 -2.14 -0.02", "Se -1.79 -3.14 1.25"]}, "run_times": ["relaxation with r²SCAN+rVV10 in our DFT code (3 atoms): 9 s on 8 vCPUs (AMD EPYC).", "starting structures, relaxed by the learned potential PET-MAD-S 1.6 (47 atoms): 26 s on 4 vCPUs (AMD EPYC).", "r²SCAN+rVV10 relaxations in our DFT code, with searches for lower electronic states, 25 runs (47 to 48 atoms): 102 to 654 s each on 16 vCPUs (AMD EPYC, Intel Xeon).", "a search for resting places and paths, by the learned potential PET-MAD-S 1.6 (48 atoms): 511 s on 8 vCPUs (AMD EPYC).", "r²SCAN+rVV10 climbing elastic band in our DFT code, with a search for lower electronic states at its top, 4 runs (48 atoms): 719 to 1,783 s each on 16 vCPUs (AMD EPYC).", "single points in our DFT code, with searches for lower electronic states, by r²SCAN+rVV10, rev-vdW-DF2, RPBE, 5 runs (1 to 48 atoms): 215 to 1,638 s each on 16 vCPUs (AMD EPYC).", "HSE06+rVV10 single point in our DFT code, started from r²SCAN+rVV10's, with searches for lower electronic states, 5 runs (1 to 48 atoms): 27 to 51 s each on one H200.", "single points in our DFT code, with searches for lower electronic states, by r²SCAN+rVV10 (47 atoms): 135 s on 16 vCPUs (AMD EPYC).", "r²SCAN+rVV10 relaxation of the solid metal in our DFT code (1 atoms): 14 s on 8 vCPUs (AMD EPYC)."]}